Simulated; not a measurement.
{"formula": "MnSiO3", "space_group": "C2/c", "property": "band gap", "method": {"name": "HSE06, without phonons or spin–orbit coupling", "program": "dft", "known_error": "We have no test on such salts of divalent manganese, and in our tests on ten ionic halides without moments, to which it gave 4 to 6 eV, HSE06 was 1.1 to 2.6 eV narrower than the measured band gap."}, "notes": ["Excitations within a partly filled d shell can absorb light far below this gap.", "Coordinates of k are in the reciprocal axes of the conventional cell.", "The remaining notes are on the crystal's structure and ground state.", "r²SCAN+U can choose the wrong magnetic order, or give one to a crystal that really has none."], "caution": "The crystal's structure or ground state is in some doubt; see the notes after the results.", "structure": {"cell": {"a": 9.917, "b": 9.253, "c": 5.362, "beta": 109.28}, "sites": [["Mn", "4e", 0, 0.1018, 0.25], ["Mn", "4e", 0, 0.742, 0.25], ["Si", "8f", 0.2022, 0.4142, 0.2308], ["O", "8f", 0.1245, 0.0892, 0.661], ["O", "8f", 0.1258, 0.2611, 0.1393], ["O", "8f", 0.1477, 0.4832, 0.4637]], "relaxed_in": "r²SCAN+U (U = 1.7 eV on Mn)", "starting_structure": "a calculated one from the Materials Project"}, "values": {"band_gap_eV": 4.23, "gap_type": "indirect", "valence_top_at": "zone-boundary point k = (1, 0, −0.5)", "conduction_bottom_at": "Γ", "least_direct_gap_eV": 4.4, "least_direct_gap_at": "Γ", "sizes_of_the_largest_moments_within_atomic_spheres_μB": {"Mn": 4.25}}, "ground_state": {"method": "r²SCAN+U", "program": "dft", "energy_above_hull_meV_per_atom": 5, "band_gap_eV": 3.22, "magnetic_order": "antiferromagnetic"}, "notes_on_the_results": {"notes": ["The remaining notes are on the crystal's structure and ground state.", "The crystal lies 5 meV per atom above another structure of this formula, a measured one (COD 1544673) in space group P-1."]}, "run_times": {"this_property": ["HSE06 single point with band energies (20 atoms, 24 k-points, bands at 3 k-points, spin-polarised): 39 s on 16 vCPUs (AMD EPYC)."]}}